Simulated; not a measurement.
{"property": "core-level binding energies and their shifts (XPS)", "surface": "hydroxylated monoclinic ZrO₂(-111), with 4.5 bridging OH per nm²", "species": "What this step leaves on the surface.", "step": "First ligand exchange, on hydroxylated monoclinic ZrO₂(-111), with 4.5 bridging OH per nm²: ZrCp(NMe₂)₃ binds at O–H and loses NMe₂ as HNMe₂", "equation": "O–H* + ZrCp(NMe₂)₃ → O–Zr(C₅H₅)(NMe₂)₂* + HNMe₂", "notation": "A star marks what is bound to the surface. Cp is cyclopentadienyl and NMe₂ is dimethylamido.", "molecules": ["ZrCp(NMe₂)₃, (cyclopentadienyl)tris(dimethylamido)zirconium", "HNMe₂, dimethylamine"], "structure_from": "r²SCAN+rVV10 in our DFT code relaxed it, after a search with a learned potential. In that functional the step's energy is -2.87 eV, where a negative one is downhill. That doesn't show that the step occurs, and the product may have lower forms.", "series": ["Core levels after a step on several surfaces: ZrCp(NMe₂)₃ binds at X–H and loses NMe₂ as HNMe₂, changing the surface", "Core levels after a step on hydroxylated monoclinic ZrO₂(-111), with 4.5 bridging OH per nm²: a precursor of Zr binds at O–H and loses NMe₂ as HNMe₂, changing the rest of the precursor", "Core levels after a step on hydroxylated monoclinic ZrO₂(-111), with 4.5 bridging OH per nm²: ZrCp(NMe₂)₃ binds at O–H and loses L as HL, changing which ligand L reacts", "Core levels after a step on hydroxylated monoclinic ZrO₂(-111), with 4.5 bridging OH per nm²: ZrCp(NMe₂)₃ loses one NMe₂ after another, the first as it arrives from the gas, changing the number of ligands already lost"], "slab": "The slab was cut from the bulk crystal, with 3 trilayers, of which the lowest is held. Water was split on it, at places that were sought with the learned potential PET-MAD and ranked in r²SCAN+rVV10. Its back has the same ending, which is held too. Here its cell has 78 O, 37 Zr, 28 H, 9 C and 2 N in all, on 1.33 nm², which makes 0.75 of the added species per nm². Every OH bridges two Zr, whereas half of those on the like face of HfO₂ are terminal, so the two differ in their sites as well as their cation.", "definition": "A binding energy is the energy that takes one electron out of that atom's core shell, with the other electrons relaxed and the nuclei held, as in the main line of an X-ray photoelectron spectrum (XPS). It counts from the clean face's vacuum level, with the substrate's own lines held where they are on the clean face, as spectra are aligned in practice. A measured spectrum counts from the sample's Fermi level, and so lies several eV lower, so it's the distances between the lines here, the substrate's included, that compare with one. A shift is this line less the other, so that a positive one is a higher binding energy. Its initial-state part is the change in the depth of the shell's Kohn–Sham level without a hole, and its final-state part is the rest, which is negative where the hole is better screened. Satellites, multiplets and vibrations are left out.", "method": "Plane-wave PAW DFT in VASP 6.6.1, in r²SCAN, HSE06 and PBEsol, all on that one structure, with a cutoff of 450 eV, real-space projectors, Gaussian smearing of 0.05 eV, the Γ point, and the Coulomb kernel cut off across the vacuum. The PAW files are O, Zr_sv, H, C and N_GW. Each energy is the difference of two self-consistent total energies, with and without the hole (ΔSCF). The hole is spherical and has no spin, and the rest of the core is frozen. The runs have no spin. The electron leaves the slab. Our own classical correction turns the thin slab, with a hole in every cell, into a thick solid with one hole. It treats the hole as a charge in a layered dielectric (after Komsa and Pasquarello, Phys. Rev. Lett. 110, 095505, 2013), whose permittivity is the slab's own answer to a field in r²SCAN. With a hole the bands' fillings are held, with few or no empty bands, so VASP's warnings of too few bands and of their order are expected. The energy is minimised until a step gains under 3 meV, or for at most 16 steps (twice, if those still gain over 30), in PBEsol from the ground state's orbitals, and then in each other functional from the last one's. That aims at the state which grows out of the ground state, though where the hole pulls an empty level down, electrons can drift into it. Charges are Bader's, from critic2, and count the hole's own. They're only a rough guide to a shift, since a hole makes its atom's basin swell, and the border between two atoms of one element moves easily. So a species' gain of Bader electrons overstates what the hole draws from the slab, most of all where its atom is bonded to the surface. A bond here is a distance within about 0.4 Å of the sum of two covalent radii.", "scale": "The calculation gives only differences, so each functional is made to match one measured line of each element, which no shift depends on: Zr 3d5/2 at 178.8 eV from the Fermi level in zirconium (as given by the X-Ray Data Booklet), with HSE06 made to match r²SCAN on ZrCl4 gas instead; N 1s at 405.52 eV in NH3 gas (as given by Jana and Herbert, 2023); C 1s at 290.84 eV in CH4 gas (as given by Wang and Chong, 2025); O 1s at 539.9 eV in H2O gas (as given by Ozaki et al., 2016). ", "known_errors": "Our lab check was on OH, water and small molecules on oxides, half of them on TiO₂. r²SCAN missed 14 measured shifts between two lines of one element in one sample by 0.30 eV on average, or 11% of their mean size (HSE06 by 0.31 eV and PBEsol by 0.29 eV), and by 1.1 at most, and had the right sign in 14 of the 14 of 0.2 eV or more. It missed 4 distances between lines of unlike elements by 0.34 eV on average, or 0.16% (HSE06 by 0.26 eV and PBEsol by 0.53 eV), and by 0.5 at most. That met our own marks. It had no case like this one, with such a species on this sort of substrate, so these values' errors may be larger. A transition metal's own line in a compound is less sure: r²SCAN missed 6 measured shifts of Ti, Cr, Fe and Co between gases by 0.45 eV on average, or 18% (HSE06 by 0.30 eV). The scale of Zr is set in a metallic crystal, and carries over to other materials less well. On such scales r²SCAN's binding energies of gases were off from measurements by -0.1 to +0.1 eV for Sn, -1.2 to -0.3 eV for Ti, -1.1 to -0.3 eV for Cr, +0.3 to +0.4 eV for Fe and +0.2 to +0.9 eV for Co (at most 0.3%), and no other element was tested. A distance between such a line and another element's has that error too, and shifts between like compounds should be surer. On the molecules by which we chose the PAW files, r²SCAN's shifts differed on average from those of all-electron PySCF, whose whole core relaxes, by 0.05 eV for Zr (2%; 4 molecules; 0.05 eV in the final-state part alone), 0.04 eV for N (1%; 8 molecules; 0.02 eV in the final-state part alone), 0.05 eV for C (1%; 10 molecules; 0.03 eV in the final-state part alone) and 0.03 eV for O (2%; 8 molecules; 0.05 eV in the final-state part alone). In tests on a few insulators and semiconductors, a line moved by 0.03 eV on average and 0.16 at most with the holes twice as far apart, at the same coverage (21 holes, in PBEsol); by 0.03 eV on average and 0.10 at most with a thicker slab (9 holes, in PBEsol); by 0.01 eV on average and 0.08 at most with a finer k-mesh (15 holes, in PBEsol); by 0.03 eV on average and 0.13 at most with a cutoff of 600 eV and exact projectors (9 holes, in r²SCAN). Between our thin slabs of one compound, the distance of the substrate's own lines from each other varies by up to about 0.4 eV (0.7 in SrTiO₃). No shift of a surface species from a free molecule was checked against measurements, and such a one also has the error of the face's vacuum level. The lines are for this coverage, and include the field of the species in the other cells. In three PBEsol tests outside metals, a quarter of the coverage moved a line by 0.14 to 0.37 eV, or 14 to 27% of the species' change to the vacuum level. A line also depends on its structure: bonds 0.02 Å shorter moved one molecule's Hf 4f by 0.22 eV.", "substrate": {"about": "Its own lines are of a hole on one atom near the clean slab's middle, which is only 5 Å under its outermost atoms, moved by their initial-state shifts to the mean of that element's atoms there.", "binding_energy_eV": {"Zr 3d5/2": {"r²SCAN": 186.1, "HSE06": 186.12, "PBEsol": 185.78}, "O 1s": {"r²SCAN": 534.66, "HSE06": 534.63, "PBEsol": 534.83}}, "standard_deviation_of_those_atoms'_levels_in_r²SCAN_eV": {"Zr": 0.05, "O": 0.22}, "electronic_permittivity_in_the_slab's_middle_in_r²SCAN": 4.9, "change_of_the_vacuum_level_from_the_clean_face's_in_r²SCAN_eV": -0.19}, "lines": [{"line": "Zr 3d5/2", "atom": "Zr1", "which_is": "Zr in C9H17N2Zr, bonded to 2 N and 5 C, and to 2 O of the surface", "atoms_like_it_with_itself": 1, "bond_lengths_ang": {"N": [2.24, 2.27], "C": [2.6, 2.6, 2.6, 2.61, 2.63], "surface O": [1.93, 2.21]}, "height_over_the_clean_face's_outermost_heavy_atom_ang": 1.3, "binding_energy_eV": {"r²SCAN": 185.68, "HSE06": 185.63, "PBEsol": 185.42}, "shifts": [{"from": "the substrate's own line", "eV": {"r²SCAN": -0.43, "HSE06": -0.49, "PBEsol": -0.37}, "initial-state_part_in_r²SCAN_eV": -0.23, "final-state_part_in_r²SCAN_eV": -0.2}, {"from": "free ZrCp(NMe2)3's Zr bonded to 3 N and 5 C", "eV": {"r²SCAN": 0.22, "HSE06": 0.23, "PBEsol": 0.23}, "initial-state_part_in_r²SCAN_eV": 1.14, "final-state_part_in_r²SCAN_eV": -0.92}], "in_r²SCAN": {"bader_charge_without_and_with_the_hole_e": [2.36, 2.26], "species'_gain_of_bader_electrons_with_the_hole": 0.39, "correction_for_the_hole's_images_already_included_eV": 2.74}}, {"line": "N 1s", "atom": "N2", "which_is": "N in C9H17N2Zr, bonded to 2 C and Zr, and to Zr of the surface", "atoms_like_it_with_itself": 2, "bond_lengths_ang": {"C": [1.46, 1.47], "Zr": [2.24], "surface Zr": [2.43]}, "height_over_the_clean_face's_outermost_heavy_atom_ang": 1.0, "binding_energy_eV": {"r²SCAN": 402.61, "HSE06": 402.69, "PBEsol": 402.8}, "shifts": [{"from": "free ZrCp(NMe2)3's N bonded to 2 C and Zr (the mean of 3 such atoms, at 402.79 eV in r²SCAN, which lie from 402.59 to 402.92)", "eV": {"r²SCAN": -0.18, "HSE06": -0.12, "PBEsol": -0.19}, "initial-state_part_in_r²SCAN_eV": 0.87, "final-state_part_in_r²SCAN_eV": -1.05}], "in_r²SCAN": {"bader_charge_without_and_with_the_hole_e": [-1.3, -1.21], "species'_gain_of_bader_electrons_with_the_hole": 0.22, "range_of_the_like_atoms'_initial-state_shifts_from_this_one_eV": [0.0, 0.1], "correction_for_the_hole's_images_already_included_eV": 2.65}}, {"line": "C 1s", "atom": "C3", "which_is": "C in C9H17N2Zr, bonded to 3 H and N", "atoms_like_it_with_itself": 4, "bond_lengths_ang": {"H": [1.09, 1.1, 1.1], "N": [1.46]}, "height_over_the_clean_face's_outermost_heavy_atom_ang": 1.6, "binding_energy_eV": {"r²SCAN": 290.01, "HSE06": 290.05, "PBEsol": 289.97}, "shifts": [{"from": "free ZrCp(NMe2)3's C bonded to 3 H and N", "eV": {"r²SCAN": -0.8, "HSE06": -0.76, "PBEsol": -0.83}, "initial-state_part_in_r²SCAN_eV": 0.35, "final-state_part_in_r²SCAN_eV": -1.15}], "in_r²SCAN": {"bader_charge_without_and_with_the_hole_e": [0.37, -0.76], "species'_gain_of_bader_electrons_with_the_hole": 0.16, "range_of_the_like_atoms'_initial-state_shifts_from_this_one_eV": [-0.04, 0.21], "correction_for_the_hole's_images_already_included_eV": 2.7}}, {"line": "C 1s", "atom": "C4", "which_is": "C in C9H17N2Zr, bonded to H, 2 C and Zr", "atoms_like_it_with_itself": 5, "bond_lengths_ang": {"H": [1.08], "C": [1.4, 1.42], "Zr": [2.61]}, "height_over_the_clean_face's_outermost_heavy_atom_ang": 3.3, "binding_energy_eV": {"r²SCAN": 289.19, "HSE06": 289.3, "PBEsol": 289.28}, "shifts": [{"from": "free ZrCp(NMe2)3's C bonded to H, 2 C and Zr", "eV": {"r²SCAN": -0.64, "HSE06": -0.65, "PBEsol": -0.62}, "initial-state_part_in_r²SCAN_eV": 0.22, "final-state_part_in_r²SCAN_eV": -0.86}], "in_r²SCAN": {"bader_charge_without_and_with_the_hole_e": [-0.15, -1.29], "species'_gain_of_bader_electrons_with_the_hole": 0.19, "range_of_the_like_atoms'_initial-state_shifts_from_this_one_eV": [-0.06, 0.08], "correction_for_the_hole's_images_already_included_eV": 2.91}}, {"line": "Zr 3d5/2", "atom": "Zr5", "which_is": "surface Zr bonded to 6 O, and to N of the species", "atoms_like_it_with_itself": 2, "bond_lengths_ang": {"O": [2.08, 2.09, 2.11, 2.19, 2.22, 2.3], "species N": [2.43]}, "height_over_the_clean_face's_outermost_heavy_atom_ang": -1.5, "binding_energy_eV": {"r²SCAN": 186.05, "HSE06": 186.07, "PBEsol": 185.73}, "shifts": [{"from": "the substrate's own line", "eV": {"r²SCAN": -0.06, "HSE06": -0.05, "PBEsol": -0.06}, "initial-state_part_in_r²SCAN_eV": -0.03, "final-state_part_in_r²SCAN_eV": -0.03}], "in_r²SCAN": {"bader_charge_without_and_with_the_hole_e": [2.65, 2.67], "range_of_the_like_atoms'_initial-state_shifts_from_this_one_eV": [0.0, 0.27], "correction_for_the_hole's_images_already_included_eV": 2.42}}, {"line": "O 1s", "atom": "O6", "which_is": "surface O bonded to 3 Zr, and to Zr of the species", "atoms_like_it_with_itself": 1, "bond_lengths_ang": {"Zr": [2.21, 2.22, 2.38], "species Zr": [2.21]}, "height_over_the_clean_face's_outermost_heavy_atom_ang": -0.8, "binding_energy_eV": {"r²SCAN": 534.59, "HSE06": 534.61, "PBEsol": 534.77}, "shifts": [{"from": "the substrate's own line", "eV": {"r²SCAN": -0.07, "HSE06": -0.03, "PBEsol": -0.06}, "initial-state_part_in_r²SCAN_eV": 0.02, "final-state_part_in_r²SCAN_eV": -0.09}], "in_r²SCAN": {"bader_charge_without_and_with_the_hole_e": [-1.36, -0.84], "correction_for_the_hole's_images_already_included_eV": 2.5}}, {"line": "O 1s", "atom": "O7", "which_is": "surface O bonded to Zr, and to Zr of the species", "atoms_like_it_with_itself": 1, "bond_lengths_ang": {"Zr": [2.03], "species Zr": [1.93]}, "hydrogen_bonds": ["accepted from O, 2.09 Å from the H"], "height_over_the_clean_face's_outermost_heavy_atom_ang": 0.3, "binding_energy_eV": {"r²SCAN": 534.21, "HSE06": 534.16, "PBEsol": 534.38}, "shifts": [{"from": "the substrate's own line", "eV": {"r²SCAN": -0.46, "HSE06": -0.48, "PBEsol": -0.45}, "initial-state_part_in_r²SCAN_eV": -0.37, "final-state_part_in_r²SCAN_eV": -0.09}], "in_r²SCAN": {"bader_charge_without_and_with_the_hole_e": [-1.23, -0.77], "correction_for_the_hole's_images_already_included_eV": 2.59}}], "agreement_of_the_functionals": {"shifts_whose_sign_they_agree_on": 6, "shifts_whose_sign_they_disagree_on": 0, "other_shifts_within_0.1_eV_of_zero_in_one_or_more": 2, "their_mean_span": "0.05 eV, or 14% of the shifts' mean size"}, "clean_face's_top_atoms'_binding_energies_in_r²SCAN_eV": ["O bonded to H and 2 Zr, 0.0 Å deep: 535.68", "O bonded to H and 2 Zr, 0.3 Å deep: 536.22", "Zr bonded to 7 O, 1.2 Å deep: 186.55", "O bonded to 3 Zr, 1.2 Å deep: 534.07", "Zr bonded to 6 O, 1.7 Å deep: 185.88", "O bonded to 4 Zr, 2.6 Å deep: 534.58", "Zr bonded to 7 O, 2.0 Å deep: 186.24", "O bonded to 3 Zr, 1.8 Å deep: 534.34", "O bonded to 3 Zr, 2.8 Å deep: 534.17"], "structure": {"about": "In Å, with z along the outward normal. The atoms with lines are numbered, and the rest of the species and the slab's nearest atoms follow.", "cell_ang": [[11.97, 0.0, 0.0], [-4.981, 11.115, 0.0], [0.0, 0.0, 25.0]], "atoms": ["Zr1 0.00 0.00 0.00", "N2 1.13 -1.90 -0.34", "C3 0.86 -3.18 0.31", "C4 -0.99 -1.38 1.98", "Zr5 1.09 -1.95 -2.76", "O6 0.66 0.13 -2.11", "O7 -1.66 0.09 -0.98", "C -1.94 -0.38 1.74", "C -1.36 0.86 2.04", "C -0.05 0.63 2.52", "C 0.19 -0.76 2.48", "H -2.92 -0.53 1.31", "H -1.84 1.82 1.94", "H 0.64 1.37 2.88", "H 1.08 -1.26 2.81", "H -1.14 -2.44 1.84", "C 2.46 -1.47 0.11", "H 2.50 -1.30 1.20", "H 3.21 -2.23 -0.12", "H 2.77 -0.55 -0.41", "H 1.54 -3.95 -0.08", "H 1.02 -3.13 1.39", "H -0.16 -3.51 0.11", "C 0.07 3.09 0.32", "N 1.01 2.03 -0.08", "C 2.23 2.24 0.72", "H 0.46 4.08 0.06", "H -0.10 3.08 1.40", "H -0.90 2.99 -0.19", "H 2.82 3.08 0.33", "H 1.98 2.49 1.76", "H 2.86 1.35 0.73", "Zr -1.53 0.49 -2.96", "H 4.84 -1.28 -0.96", "O -0.19 -3.52 -2.30", "O 3.07 -1.33 -3.00", "H -2.57 -1.77 -1.21", "O 1.07 -2.32 -4.84", "O 3.37 1.10 -1.62", "H 3.92 1.69 -1.11", "O 2.34 -3.74 -2.48", "Zr 1.57 2.10 -2.50", "O -0.98 -1.44 -3.60", "O 0.49 3.93 -2.27", "O 5.23 -2.08 -1.32", "H -1.65 -5.06 -0.92", "H 3.04 -5.63 -1.11", "O -0.22 2.04 -3.78", "O -3.51 -0.10 -2.92", "O 2.53 -6.32 -1.56", "O 3.01 3.68 -2.47", "O -1.17 -5.81 -1.29", "Zr 0.78 -5.40 -2.56", "O 2.58 1.25 -4.11", "O -3.07 -2.51 -1.60", "O -2.59 2.33 -2.85"]}, "run_times": ["the ground state of a slab in VASP, in PBEsol and then r²SCAN and then HSE06, with its answer to a field (154 atoms): 3,109 s on 16 vCPUs (AMD EPYC).", "a core hole of a slab in VASP, in PBEsol and then r²SCAN and then HSE06, 7 runs (154 atoms): 1,627 to 3,596 s each on 16 vCPUs (AMD EPYC, Intel Xeon)."]}